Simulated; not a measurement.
{"formula": "Cu2SO4", "space_group": "C2/c", "property": "dielectric response", "method": {"name": "r²SCAN perturbation theory, at 0 K", "program": "dft", "known_error": "In our tests against measurements, in r²SCAN, electronic permittivities under 5, in transition metals' compounds, were typically 10% off (4 crystals), and static ones under 20 were 4% off (85, mostly measured at room temperature)."}, "notes": ["Our six compounds of Cu had electronic permittivities 15 to 38% too high.", "The indices and the reflectance, at normal incidence, hold well below the gap and above the vibrations, and the polarisability is by Clausius and Mossotti's relation. A single permittivity is a mean over directions, and the single index and the reflectance follow from the mean electronic permittivity. The principal indices are listed lowest first, and the birefringence is their spread.", "Tensors have x along a and y in the plane of a and b, and a Born tensor is that of the atom at its site's listed position, with a row for each direction of the field. An element's sites are numbered in the structure's order.", "The listed frequencies are harmonic, at Γ and transverse, with each degenerate set given once. Stability away from Γ wasn't calculated.", "The remaining notes are on the crystal's structure and ground state.", "r²SCAN binds monovalent Cu in oxides too weakly against divalent Cu and the metal, by about 0.1 eV for each Cu atom in our test against measurement. So it makes Cu₂O unstable against CuO and Cu, though the real one is stable.", "r²SCAN puts Cu's and Ag's filled d levels too high, so such a compound's gap is typically 0.8 to 1.5 eV too narrow, and can close."], "values": {"static_permittivity": 6.63, "electronic_permittivity": 3.26, "ionic_permittivity": 3.36, "refractive_index": 1.81, "principal_refractive_indices": [1.779, 1.791, 1.849], "birefringence": 0.07, "reflectance_below_the_gap": 0.083, "electronic_polarisability_Å3_per_formula_unit": 9.32, "static_permittivity_tensor": [[7.11, 0, -0.68], [0, 6.28, 0], [-0.68, 0, 6.5]], "electronic_permittivity_tensor": [[3.21, 0, 0.02], [0, 3.17, 0], [0.02, 0, 3.42]], "born_charges_e": [{"site": "Cu", "mean": 1.12, "tensor": [[1.04, 0.2, 0.01], [0.06, 1.09, 0.11], [0.02, 0, 1.23]]}, {"site": "S", "mean": 3.47, "tensor": [[3.73, 0, 0.57], [0, 2.77, 0], [0.67, 0, 3.91]]}, {"site": "O1", "mean": -1.41, "tensor": [[-1.05, -0.05, -0.34], [-0.11, -1.28, -0.31], [-0.25, -0.58, -1.91]]}, {"site": "O2", "mean": -1.44, "tensor": [[-1.86, -0.51, 0.04], [-0.47, -1.19, -0.2], [-0.1, -0.32, -1.28]]}], "infrared_active_frequencies_cm-1": [56, 74, 102, 124, 154, 183, 283, 291, 401, 461, 512, 552, 627, 630, 938, 1035, 1045, 1051], "permittivity_that_each_adds": [0.55, 0.03, 0.77, 1.19, 0.02, 0.03, 0.06, 0.03, 0.06, 0.0, 0.01, 0.09, 0.08, 0.05, 0.0, 0.11, 0.08, 0.2], "other_optical_frequencies_cm-1": [63, 84, 86, 109, 129, 136, 137, 141, 151, 284, 297, 395, 459, 522, 564, 634, 645, 940, 1043, 1052, 1125], "highest_polar_longitudinal_frequency_cm-1": 1145}, "structure": {"cell": {"a": 9.125, "b": 4.644, "c": 9.672, "beta": 117.71}, "sites": [["Cu", "8f", 0.2298, 0.047, 0.083], ["S", "4e", 0, 0.9446, 0.25], ["O", "8f", 0.0783, 0.1337, 0.39], ["O", "8f", 0.1266, 0.238, 0.7353]], "relaxed_in": "r²SCAN", "starting_structure": "a calculated one from the Open Quantum Materials Database"}, "ground_state": {"method": "r²SCAN", "program": "dft", "energy_above_hull_meV_per_atom": 101, "magnetic_order": "none"}, "notes_on_the_results": {"notes": ["Of the 3.36 that the ions add to the mean permittivity, 1.19 comes from the vibration at 124 cm⁻¹ (kinetic energy 43% Cu, 41% O and 16% S), 0.77 from that at 102 cm⁻¹ (66% Cu and 27% O) and 0.55 from that at 56 cm⁻¹ (85% Cu and 14% O). The polar vibrations' mean frequency, weighted by what each adds and taken over inverse squares, is 100 cm⁻¹.", "The lowest optical vibration's kinetic energy is 85% Cu and 14% O, and the highest one's 55% O and 45% S.", "The structure's symmetry forbids piezoelectricity.", "The remaining notes are on the crystal's structure and ground state.", "Another structure of this formula, one from the Materials Project in space group Fddd, lies 27 meV per atom below the crystal."]}, "run_times": {"this_property": ["r²SCAN DFPT Γ-point phonons, permittivity and Born charges with their ground state (14 atoms, 100 k-points, further k-points of its own for the field's response): 92 s on 16 vCPUs (Intel Xeon)."]}}